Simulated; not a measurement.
{"formula": "NbV5Rh2", "space_group": "P-4m2", "property": "electric field gradients and quadrupole couplings", "method": {"name": "r²SCAN", "program": "dft", "known_error": "In our tests on 74 crystals, 83 quadrupole couplings of various elements lay typically 10% from the measured ones, and within 25% four times in five, though small ones can be far off."}, "notes": ["The gradients are for atoms at rest. Vzz is the tensor's principal value of largest size. A coupling is the size of eQVzz/h, for the isotope's tabulated quadrupole moment Q (Stone, IAEA, INDC(NDS)-0833, 2021). A site's number counts its element's sites in the structure's order."], "caution": "Some of these results are doubtful; see the notes after them.", "values": {"sites": {"Nb": {"Vzz_1e21_V_per_m2": 13.3, "asymmetry": 0.0, "Vzz_axis": "along c (towards a neighbouring V)", "isotope": "93Nb", "quadrupole_coupling_size_MHz": 103, "highest_NQR_line_MHz": 17.1}, "V1": {"Vzz_1e21_V_per_m2": 2.04, "asymmetry": 0.0, "isotope": "51V", "quadrupole_coupling_size_MHz": 2.57, "highest_NQR_line_MHz": 0.55}, "V2": {"Vzz_1e21_V_per_m2": 0.86, "asymmetry": 0.72, "isotope": "51V", "quadrupole_coupling_size_MHz": 1.09, "highest_NQR_line_MHz": 0.22}, "Rh": {"Vzz_1e21_V_per_m2": -0.32, "asymmetry": 0.58}}}, "structure": {"cell": {"a": 4.812, "c": 4.844}, "sites": [["Nb", "1a", 0, 0, 0], ["V", "1d", 0, 0, 0.5], ["V", "4k", 0.2522, 0.5, 0.2541], ["Rh", "2g", 0, 0.5, 0.7445]], "relaxed_in": "r²SCAN", "starting_structure": "a calculated one from the Open Quantum Materials Database"}, "ground_state": {"method": "r²SCAN", "program": "dft", "energy_above_hull_meV_per_atom": 35, "magnetic_order": "none"}, "notes_on_the_results": {"notes": ["By Löwdin's projections, Nb's d orbitals hold 4.51 electrons, and dxy + dx²−y² − (dxz + dyz)/2 − dz² is −0.33, with z along the axis of Vzz. These counts move charge from anions to cations, so they compare only between sites with like neighbours, and to about 0.03 electron. A positive imbalance makes Vzz more positive, but uneven p orbitals, which aren't counted, often outweigh it.", "At V1, V2 and Rh, a coarser mesh of k-points may change the gradient by up to a quarter, or by 0.04 × 10²¹ V/m² where it is small."]}, "run_times": {"this_property": ["r²SCAN single point with electric field gradients (8 atoms, 3,528 k-points): 32 s on 16 vCPUs (AMD EPYC).", "r²SCAN single point with electric field gradients (8 atoms, 1,694 k-points): 38 s on 4 vCPUs (AMD EPYC).", "r²SCAN single point (8 atoms, 700 k-points): 33 s on 4 vCPUs (AMD EPYC).", "Together these used 13 vCPU-minutes."]}}